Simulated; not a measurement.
{"formula": "Tl3Mn2ZrSe6", "space_group": "C2/m", "property": "plasma frequency and Fermi velocity", "method": {"name": "r²SCAN+rVV10", "program": "The DFT code and BoltzTraP2 26.3.1", "known_error": "In our tests on 28 metals, its plasma frequencies missed the measured ones by 13% in the median and were mostly too high, most of all in the magnets Fe and FeSn, at 1.7 and 2.6 times the measured."}, "notes": ["BoltzTraP2 interpolated the bands from 1488 irreducible k-points. The sums over the Fermi surface are at 300 K, without spin–orbit coupling. The plasma frequency is Drude's, unscreened. All electrons are taken to have one mean free path λ, which isn't calculated. Correlations that make electrons heavier are left out.", "These are the figures of the magnetic order that is given, and can change much with that order.", "The remaining notes are on the crystal's structure and ground state.", "Without a U, r²SCAN+rVV10 can turn an insulating sulfide or selenide with moments into a metal, as r²SCAN did GaV₄S₈ in our tests, though most such metals had no gap in HSE06 either.", "r²SCAN+rVV10 can give a metal moments that are too large, or that the real one lacks, and can choose the wrong order."], "structure": {"cell": {"a": 6.749, "b": 11.699, "c": 7.839, "beta": 106.58}, "sites": [["Tl", "2a", 0, 0, 0], ["Tl", "4g", 0, 0.3364, 0], ["Mn", "4h", 0, 0.1672, 0.5], ["Zr", "2d", 0, 0.5, 0.5], ["Se", "4i", 0.2286, 0, 0.6948], ["Se", "8j", 0.2332, 0.3319, 0.6962]], "relaxed_in": "r²SCAN+rVV10", "starting_structure": "a calculated one from the Alexandria database"}, "values": {"plasma_frequency_eV": 1.8, "rms_fermi_velocity_1e5_m_per_s": 3.2, "resistivity_times_mean_free_path_1e-16_ohm_m2": 53.9, "lowest_plasma_frequency_eV": 1.41, "highest_plasma_frequency_eV": 2.21, "resistivity_times_mean_free_path_along_best_axis_1e-16_ohm_m2": 40.0, "resistivity_times_mean_free_path_along_worst_axis_1e-16_ohm_m2": 76.9, "spin_polarisation_of_current_percent": 53}, "ground_state": {"method": "r²SCAN+rVV10", "program": "dft", "energy_above_hull_meV_per_atom": 20, "magnetic_order": "ferromagnetic"}, "notes_on_the_results": {"notes": ["The plasma frequency is 2.21 eV at 2° from the normal to the ab plane, 1.69 at 2° from a and 1.41 along b, with a root mean square of 1.80.", "The resistivity times λ is 40.0 × 10⁻¹⁶ Ω m² at 6° from c, 56.7 at 6° from the normal to the bc plane and 76.9 along b, with a harmonic mean of 53.9.", "The mean plasma frequency is 1.57 eV for the majority spin and 0.88 eV for the minority spin, which add in squares. In these sums the two spins have 0.28 and 0.02 states per eV and atom, with root-mean-square velocities of 2.88 and 6.32 × 10⁵ m/s. With one relaxation time, the current's spin polarisation is 53%, in favour of the majority spin.", "The remaining notes are on the crystal's structure and ground state.", "The ground state's Fermi level lies about 0.6 eV below a gap of about 0.5 eV, with 1 hole between them for every 12 atoms."]}, "run_times": {"this_property": ["r²SCAN+rVV10 single point with band energies, 9 runs (12 atoms, 384 k-points, spin-polarised): from 2.1 min (bands at 77 k-points) to 7.1 min (bands at 496 k-points) on 16 vCPUs, summing to 38 min.", "BoltzTraP2, band interpolation and Boltzmann transport, 4 runs (12 atoms): from 3 s (5 bands, 77 irreducible k-points) to 8 s (6 bands, 1,488 irreducible k-points) on 4 vCPUs (AMD EPYC), summing to 17 s.", "Together these used 10 vCPU-hours."]}}